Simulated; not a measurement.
{"formula": "AlO(OH)", "space_group": "Pmn2_1", "property": "the elastic constants, and the bulk, shear and Young's moduli", "method": {"name": "small strains, starting from the crystal as relaxed in optB86b-vdW", "program": "VASP 6.6.1", "run_in": "optB86b-vdW", "as_run": ["VASP strained the relaxed crystal, in optB86b-vdW."], "in_general": "The cell is strained slightly along each independent direction, its atoms are relaxed, and the elastic constants are read from the stresses, in the ground state's own method and magnetic order. The moduli are Hill's means for a dense polycrystal at 0 K. They say how a perfect crystal gives at first, and nothing of when it yields or breaks. Our DFT code, VASP or ABINIT gives the forces and stresses, and our own scripts fit the constants to them. Outside our DFT code they also relax the atoms, and they correct VASP's stress for its cutoff."}, "notes": ["VASP strained the relaxed crystal, in optB86b-vdW."], "structure": {"cell": {"a": 2.85, "b": 4.234, "c": 4.738}, "sites": [["Al", "2a", 0, 0.2264, 0], ["O", "2a", 0, 0.0027, 0.3431], ["O", "2a", 0, 0.4987, 0.6457], ["H", "2a", 0, 0.2998, 0.5157]], "relaxed_in": "optB86b-vdW", "starting_structure": "a measured one from the Crystallography Open Database"}, "values": {"bulk_modulus_in_GPa": 168, "shear_modulus_in_GPa": 142, "Young's_modulus_in_GPa": 333}, "notes_on_the_results": {"notes": ["Elastic constants in GPa (atoms relaxed under strains of about 1%, x along a and y in the plane of a and b): C₁₁ = 408, C₁₂ = 71.3, C₁₃ = 93.7, C₂₂ = 339, C₂₃ = 49.7, C₃₃ = 350, C₄₄ = 170, C₅₅ = 126, C₆₆ = 126.", "A polycrystal, by Hill's mean: bulk modulus 168 GPa, shear modulus 142 GPa, Young's modulus 333 GPa, Poisson's ratio 0.17."]}, "run_times": {"this_calculation": ["The learned potential PET-OMat, finite-difference Hessian to precondition DFT's relaxation, 7 runs (8 atoms): 10 to 11 s each on 4 vCPUs (AMD EPYC), summing to 75 s.", "VASP, optB86b-vdW relaxation in a fixed cell for the elastic constants, 7 runs (8 atoms, 320 k-points): from 41 s (2 steps) to 92 s (4 steps) on 16 vCPUs, summing to 8.0 min.", "Together these used 2.2 vCPU-hours."]}}